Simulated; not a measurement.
{"formula": "SiTe2", "space_group": "Ibam", "property": "electronic permittivity and Born charges", "method": {"name": "HSE06 perturbation theory, with the ions held, on the structure from r²SCAN+rVV10", "program": "dft", "known_error": "In our tests of HSE06 on 19 crystals without moments, the electronic permittivity was typically 2% from the measured one, and at worst 35% too low."}, "notes": ["The indices and the reflectance, at normal incidence, hold well below the gap and above the vibrations, and the polarisability is by Clausius and Mossotti's relation. A single permittivity is a mean over directions, and the single index and the reflectance follow from the mean electronic permittivity. The principal indices are listed lowest first, and the birefringence is their spread.", "Tensors have x along a and y in the plane of a and b, and a Born tensor is that of the atom at its site's listed position, with a row for each direction of the field.", "The structure's stability wasn't tested in HSE06.", "The remaining notes are on the crystal's structure and ground state.", "The ground state's two gaps alone don't show whether spin–orbit coupling has inverted the bands.", "With spin–orbit coupling a gap in r²SCAN+rVV10 is usually too narrow, unless the bands are inverted, so it needn't be nearer the real one than the gap without."], "caution": "Some of these results are doubtful; see the notes after them.", "values": {"electronic_permittivity": 7.09, "refractive_index": 2.66, "principal_refractive_indices": [2.39, 2.527, 3.026], "birefringence": 0.636, "reflectance_below_the_gap": 0.206, "electronic_polarisability_Å3_per_formula_unit": 16.6, "electronic_permittivity_tensor": [[5.71, 0, 0], [0, 6.39, 0], [0, 0, 9.16]], "born_charges_e": [{"site": "Si", "mean": 2.24, "tensor": [[1.38, 0, 0], [0, 1.18, 0], [0, 0, 4.14]]}, {"site": "Te", "mean": -1.12, "tensor": [[-0.69, -0.08, 0], [-0.27, -0.59, 0], [0, 0, -2.07]]}]}, "structure": {"cell": {"a": 6.791, "b": 9.486, "c": 6.438}, "sites": [["Si", "4a", 0, 0, 0.25], ["Te", "8j", 0.2185, 0.1326, 0]], "relaxed_in": "r²SCAN+rVV10", "starting_structure": "a calculated one from the Alexandria database"}, "ground_state": {"method": "r²SCAN+rVV10", "program": "dft", "energy_above_hull_meV_per_atom": 32, "magnetic_order": "none"}, "notes_on_the_results": {"notes": ["Where the gap without exact exchange is narrow or closed, as it is here, HSE06's electronic permittivity can be far off.", "Spin–orbit coupling may invert the bands, and these values, which leave it out, could then be far off.", "The remaining notes are on the crystal's structure and ground state.", "The crystal's relaxation moved far from the starting structure.", "The crystal lies 32 meV per atom above another structure of this formula, one built by analogy with a form of SiS₂, in space group P2_1/c, whose strongest bonds, judged by their lengths, form a three-dimensional network.", "In r²SCAN+rVV10, a gap as narrow as this crystal's is often half the real one, or less."]}, "run_times": {"this_property": ["HSE06 single point (6 atoms, 48 k-points): 10 s on 16 vCPUs (AMD EPYC).", "HSE06 DFPT permittivity and Born charges with their ground state (6 atoms, 48 k-points, 576-point k-mesh for the field's response in a reduced basis, 1,536-point k-mesh for the sum of the electric susceptibility, 2×2×2 k-mesh for the exact exchange in that response): 53 min on 32 vCPUs (Intel Xeon).", "Together these used 28 vCPU-hours."]}}